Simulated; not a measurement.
{"formula": "Ba2NdBiO6", "space_group": "C2/m", "property": "Seebeck coefficient against doping and temperature", "of": {"carriers": "holes"}, "method": {"name": "Boltzmann equation at a constant relaxation time, on r²SCAN's bands with spin–orbit coupling", "program": "VASP 6.6.1 and BoltzTraP2 26.3.1", "known_error": "In our only tests with gaps over 1 eV in r²SCAN, on three oxides and TiCoSb, whose gaps reach 2.2 eV, it fell short of all 14 measured coefficients, typically by a third."}, "notes": ["The bands are VASP's, with its own PAW files, since our DFT code can't give spin–orbit coupling with the PAW files that we made to hold 4f in the core. So their gap without the coupling can differ from the ground state's.", "BoltzTraP2 interpolated the bands from 333 k-points that symmetry leaves distinct, and misses further points near the edges by about 2 meV.", "Each mass is that of one parabolic band with as many holes and the same conductivity or Seebeck coefficient.", "The values without an axis are for grains of all orientations side by side. In so low a symmetry the axes are the conductivity's principal ones, which are found anew at each doping and temperature.", "While one sign of carrier conducts, the coefficient depends on how the relaxation time changes with energy, and not on its length. The second set of values has scattering in proportion to the density of states, which in doped crystals missed measurements by more, nearly always falling short, and sometimes had the wrong sign.", "Doping only moves the Fermi level in the static crystal's bands, which is crude at 10²¹ per cm³. Phonon drag and polarons are left out, and whether the crystal can be so doped or so heated isn't calculated.", "The remaining notes are on the crystal's structure and ground state.", "Nd is calculated as trivalent, with its 4f electrons held in the core, so their moment and levels are left out. Its PAW file is pslibrary's, regenerated with an added f projector that was set by agreement with VASP.", "The gap in r²SCAN is usually too narrow, but the 4f levels that are left out, above all Pr's and Tb's, can really lie inside a wide gap, and make the real one narrower still.", "The ground state's values with spin–orbit coupling are our DFT code's without it, plus the changes that VASP finds in r²SCAN, since our DFT code can't add it with our PAW files that hold 4f electrons in the core."], "caution": "Some of these results are doubtful; see the notes after them.", "structure": {"cell": {"a": 10.659, "b": 6.169, "c": 6.222, "beta": 125.24}, "sites": [["Ba", "4i", 0.2481, 0, 0.7413], ["Nd", "2a", 0, 0, 0], ["Bi", "2d", 0, 0.5, 0.5], ["O", "4i", 0.2638, 0, 0.1918], ["O", "8j", 0.0395, 0.2604, 0.3042]], "relaxed_in": "r²SCAN", "starting_structure": "a calculated one from the Materials Project"}, "values": {"net_doping_per_cm3": [1e+18, 1e+19, 1e+20, 1e+21], "seebeck_coefficient_microvolt_per_K": {"300 K": [751, 553, 360, 187], "600 K": [840, 642, 444, 249], "900 K": [891, 693, 495, 299]}, "seebeck_coefficient_with_scattering_by_density_of_states_microvolt_per_K": {"300 K": [607, 410, 218, 78], "600 K": [751, 553, 356, 176], "900 K": [828, 630, 433, 244]}, "seebeck_coefficient_by_axis_microvolt_per_K": {"best conducting": {"300 K": [707, 510, 318, 165], "600 K": [826, 627, 430, 238], "900 K": [878, 679, 481, 285]}, "second": {"300 K": [788, 590, 393, 190], "600 K": [838, 640, 441, 244], "900 K": [905, 707, 509, 311]}, "third": {"300 K": [810, 612, 416, 222], "600 K": [865, 667, 468, 269], "900 K": [895, 696, 498, 304]}}, "conductivity_over_relaxation_time_1e18_per_ohm_m_s": {"300 K": [0.0081, 0.081, 0.79, 6.9], "600 K": [0.0055, 0.055, 0.55, 5.2], "900 K": [0.0045, 0.045, 0.45, 4.3]}, "conductivity_over_relaxation_time_by_axis_1e18_per_ohm_m_s": {"best conducting": {"300 K": [0.013, 0.13, 1.2, 9.2], "600 K": [0.0069, 0.068, 0.68, 6.3], "900 K": [0.0052, 0.052, 0.52, 5.0]}, "second": {"300 K": [0.0067, 0.067, 0.66, 6.3], "600 K": [0.005, 0.05, 0.5, 4.6], "900 K": [0.0041, 0.041, 0.41, 4.1]}, "third": {"300 K": [0.005, 0.05, 0.5, 5.3], "600 K": [0.0046, 0.047, 0.46, 4.6], "900 K": [0.0041, 0.041, 0.41, 3.9]}}, "fermi_level_below_the_valence_band_top_eV": {"300 K": [-0.15, -0.09, -0.03, 0.04], "600 K": [-0.38, -0.26, -0.14, -0.01], "900 K": [-0.63, -0.45, -0.27, -0.08]}, "conductivity_mass_in_electron_masses": {"300 K": [3.5, 3.5, 3.6, 4.1], "600 K": [5.1, 5.1, 5.2, 5.4], "900 K": [6.3, 6.3, 6.3, 6.5]}, "seebeck_mass_in_electron_masses": {"300 K": [7.3, 7.4, 7.6, 8.6], "600 K": [7.3, 7.3, 7.3, 7.3], "900 K": [7.3, 7.3, 7.3, 7.2]}, "highest_power_factor_over_relaxation_time_1e10_W_per_m_K2_s": {"300 K": 24, "600 K": 32, "900 K": 39}, "doping_at_that_power_factor_per_cm3": {"300 K": 1e+21, "600 K": 1e+21, "900 K": 1e+21}, "seebeck_coefficient_at_that_power_factor_microvolt_per_K": {"300 K": 187, "600 K": 249, "900 K": 299}, "gap_of_these_bands_eV": 2.56}, "ground_state": {"method": "r²SCAN", "program": "our DFT code", "energy_above_hull_meV_per_atom": 0, "magnetic_order_without_4f_moments": "none"}, "notes_on_the_results": {"notes": ["The bands have a gap of 2.56 eV, against a gap of 2.55 eV without spin–orbit coupling. The 4f electrons of Nd are held in the core. That leaves out their moments, which would scatter the carriers, and their levels, which may lie in the gap and trap them.", "Within 0.3 eV of their top, the valence bands have maxima at the zone-boundary point k = (0, 0, 0.5) (one valley), at the zone-boundary point k = (1, 0, −0.5) (one valley, 0.06 eV lower), at the zone-boundary point k = (1, 0, 0) (one valley, 0.07 eV lower), at the zone-boundary point k = (0.5, 0.5, 0) (2 valleys, 0.07 eV lower) and further off at other points. Here k is in the reciprocal axes of the conventional cell. Valleys with a barrier of under 15 meV between them count as one.", "The highest power factor is sought among the dopings of 10¹⁷ to 10²¹ per cm³ that give the coefficient the carriers' own sign, and leave the Fermi level within 0.5 eV of the gap. At 300, 600 and 900 K it is still rising at one of those limits."]}, "run_times": {"this_property": ["VASP, r²SCAN single point, 2 runs (10 atoms): 64 s (3×3×3 k-mesh, light settings) and 4.3 min (5×5×5 k-mesh) on 4 vCPUs (AMD EPYC).", "VASP, r²SCAN single point with band energies (10 atoms, 60 k-points, bands at 137 k-points): 3.9 min on 16 vCPUs (Intel Xeon).", "VASP, r²SCAN+SOC single point with band energies, 3 runs (10 atoms, 60 k-points): from 13 min (bands at 48 k-points) to 43 min (bands at 257 k-points) on 16 vCPUs (Intel Xeon), summing to 70 min.", "BoltzTraP2, band interpolation and Boltzmann transport (10 atoms, 12 bands, 333 irreducible k-points): 10 s on 4 vCPUs (AMD EPYC).", "BoltzTraP2, band interpolation and search for valleys (10 atoms, 12 bands, 333 irreducible k-points): 6 s on 4 vCPUs (AMD EPYC).", "Together these used 20 vCPU-hours."]}}